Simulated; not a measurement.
{"formula": "Ca2Ir3GaGe4", "space_group": "P-4m2", "property": "orbital make-up of the electronic states", "method": {"name": "r²SCAN, with Löwdin's projections of the states", "program": "our DFT code", "known_error": "In our tests on 61 crystals, our DFT code and VASP agreed within 0.05 eV on a centre and 1 point on a share nine times in ten, but another choice of orbitals often changes a share by 10 to 60% of itself, and typically moves a centre by 0.1 eV, or by 0.3 for an early metal's d and 0.7 for a metal's p."}, "notes": ["Our DFT code projects the states on free atoms' orbitals, made orthogonal by Löwdin's method, and our own script averages over energy, so counts and shares are approximate.", "A shell's centre is the mean energy of the middle 80% of its filled states, over all its element's atoms, and its marks are the means around their 10% and 90% points. Its count includes its share of the bonds, so a formally empty shell has one too.", "Energies are from the Fermi level, and states are counted down to −12 eV, or −17 for Ga 4s, Ga 4p, Ge 4s and Ge 4p. A shell may have gaps between its marks, so its centre is a mean and needn't be a level. Weight in a distant band can pull a mark far out, and the centre too.", "Densities of states are of both spins, and are converged to about 5%, except beside narrow peaks and in dips. Those at the Fermi level are averaged over about 0.1 eV, so beside a steep edge they take in its tail.", "The rest of the states lies in shells that aren't named, such as most elements' outer s, or in no orbital, as between the atoms. Most metals' empty p shells aren't projected on, so their neighbours' counts and shares take in part of that weight.", "The empty d shell of Ca is projected on for the shares, and not for the counts.", "The d shell of Ca is wide enough to take in part of the neighbours' states, so its weight at the Fermi level can be too high.", "These states are calculated without spin–orbit coupling, which would split Ir 5d."], "structure": {"cell": {"a": 4.168, "c": 10.54}, "sites": [["Ca", "2g", 0, 0.5, 0.2535], ["Ir", "1a", 0, 0, 0], ["Ir", "2g", 0, 0.5, 0.6256], ["Ga", "1b", 0.5, 0.5, 0], ["Ge", "1c", 0.5, 0.5, 0.5], ["Ge", "1d", 0, 0, 0.5], ["Ge", "2g", 0, 0.5, 0.8577]], "relaxed_in": "r²SCAN", "starting_structure": "a calculated one from the Alexandria database"}, "values": {"filled_shells": {"Ir 5d": {"electrons_per_atom": 8.2, "centre_eV": -2.93, "lower_mark_eV": -5.3, "upper_mark_eV": -1.1}, "Ga 4s": {"electrons_per_atom": 1.1, "centre_eV": -7.42, "lower_mark_eV": -11.2, "upper_mark_eV": -1.9}, "Ga 4p": {"electrons_per_atom": 2.3, "centre_eV": -4.59, "lower_mark_eV": -9.9, "upper_mark_eV": -0.9}, "Ge 4s": {"electrons_per_atom": 1.4, "centre_eV": -9.4, "lower_mark_eV": -11.5, "upper_mark_eV": -3.9}, "Ge 4p": {"electrons_per_atom": 2.9, "centre_eV": -3.96, "lower_mark_eV": -7.3, "upper_mark_eV": -0.7}}, "states_at_the_fermi_level_per_eV_per_atom": 0.52, "mean_states_per_eV_per_atom_in_ranges_from_the_fermi_level": {"−1.5 to 0 eV": 0.5, "−0.3 to 0 eV": 0.51, "0 to 0.3 eV": 0.5, "0 to 1.5 eV": 0.38}, "shares_at_the_fermi_level_percent": {"Ir 5d": 39, "Ge 4p": 32, "Ca 3d": 14, "Ga 4p": 4, "Ge 4s": 3, "Ga 4s": 1, "the rest": 7}, "states_at_the_fermi_level_per_eV_per_atom_of_its_element": {"Ca 3d": 0.36, "Ir 5d": 0.68, "Ga 4s": 0.06, "Ga 4p": 0.21, "Ge 4s": 0.036, "Ge 4p": 0.41}}, "ground_state": {"method": "r²SCAN", "program": "our DFT code", "energy_above_hull_meV_per_atom": 110, "magnetic_order": "none"}, "notes_on_the_results": {"notes": ["Within 1.5 eV of the Fermi level the density of states, per eV and atom and averaged over about 0.1 eV, is highest (0.70) at the lower end of that range. Within 1.5 eV of the Fermi level it is lowest (0.27) at +1.35 eV."]}, "run_times": {"this_property": ["Our DFT code, r²SCAN single point with density of states, 2 runs (10 atoms, 324 k-points, 1,792-point k-mesh for the density of states): 21 to 22 s each on 16 vCPUs (AMD EPYC).", "Of these, the runs added for the analysis of the shells (methods run: r²SCAN) used 5.6 vCPU-minutes.", "Of these, the runs added for the analysis of the Fermi level (methods run: r²SCAN) used 5.9 vCPU-minutes.", "A calculation may also rest on runs that weren't added for it."]}}